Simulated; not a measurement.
{"formula": "AgIO3", "space_group": "Pbca", "property": "the gap and the moments in HISS, a hybrid with two range separations", "method": {"name": "a middle-range hybrid, starting from the crystal as relaxed in r²SCAN+rVV10", "program": "dft", "run_in": "HISS", "in_general": "HISS has exact exchange only at middle range (Lucero et al., 2012). Spin–orbit coupling and zero-point motion are left out. Allowing for those, in our tests it usually beat HSE06 in main-group semiconductors above 1.5 eV (tetrahedral ones mostly within 0.3), copper and silver halides, and wide-gap ionic crystals, though there it stays too narrow. Narrower gaps were too wide, and transition-metal oxides' by up to 3 eV. The DFT code gives the levels and the moments, and our own scripts find the band edges among them.", "caveats": ["The authors of HISS fitted its three parameters partly to the band gaps of a small set of solids, and this crystal may have been among them."]}, "notes": ["The DFT code calculated the crystal as relaxed in r²SCAN+rVV10, with no atom moved, in HISS, which has exact exchange only at middle range, on PBE: at most 36%, where two electrons are 0.8 Å apart, and none where they meet or are far apart."], "structure": {"cell": {"a": 5.367, "b": 7.411, "c": 15.127}, "sites": [["Ag", "8c", 0.2399, 0.1543, 0.2109], ["I", "8c", 0.2243, 0.5969, 0.9189], ["O", "8c", 0.0133, 0.7099, 0.4137], ["O", "8c", 0.0164, 0.5778, 0.0878], ["O", "8c", 0.1719, 0.0968, 0.8037]], "relaxed_in": "r²SCAN+rVV10", "starting_structure": "a calculated one from the Materials Project"}, "values": {"band_gap_by_HISS_in_eV": 4.57, "excess_of_the_least_direct_gap_over_the_band_gap_by_HISS_in_eV": 0.09}, "notes_on_the_results": {"notes": ["Band gap (HISS): 4.57 eV, indirect, from a point near k = (0, 0.33, 0) to Γ. At their nearest, the two edges' k-points lie 0.28 Å⁻¹ apart. The least direct gap is 4.66 eV, at Γ. r²SCAN+rVV10's own gap is 2.68 eV, and its least direct gap is 2.70 eV. Here k is in the reciprocal axes of the conventional cell."]}, "run_times": {"this_calculation": ["HISS single point with band energies (40 atoms, 18 k-points, bands at 7 k-points): 7.7 min on 32 vCPUs (AMD EPYC)."]}}